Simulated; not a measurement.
{"formula": "C", "crystal": "diamond", "space_group": "Fd-3m", "property": "how much a point defect lowers the lattice thermal conductivity", "of": {"defect": "Cl on C's site", "site": "8a (0.125, 0.125, 0.125)", "charge": -1, "unpaired_electrons": 2, "guest's_distance_from_that_site_in_r²SCAN_Å": 0.41, "masses_amu": {"Cl": 35.4, "C": 12.0}, "1e20_per_cm3_as_percent_of_the_atoms": 0.056}, "series": ["Defects on C's site in diamond, at a charge of −1, as scatterers of heat", "Cl on C's site in diamond, at each charge, as a scatterer of heat", "Cl on C's site in different crystals, at a charge of −1, as a scatterer of heat"], "method": {"programs": "VASP 6.6.1 for the forces, phono3py 4.13 for three-phonon scattering and the Boltzmann equation, FourPhonon 1.3 for four-phonon scattering, and our own scripts for the sum over the three lowest branches, isotope scattering (by Tamura's formula), relaxations, force constants and T-matrix", "steps": ["The defect's spin and starting structure were taken from a separate search of ours in VASP, among several structures. By that search's energies in r²SCAN, set against HSE06's band edges, this is its stable charge for Fermi levels from 4.01 to 5.25 eV above the valence-band top, in a gap of 5.3 eV.", "It was relaxed in r²SCAN in supercells of 64 and 216 sites, and from r²SCAN's structure in HSE06 and in PBEsol in 64, each at that method's own lattice constants, in a uniform background charge, with its spin held. Since one k-point can distort a defect in the small supercell, r²SCAN relaxed it there with 4 symmetric ones, and the force that one alone then leaves was taken out of the other two methods' relaxations. Its distances and stretching constants are given for the large supercell in r²SCAN, and for the small one in the other two. ", "In each of those, force constants were calculated for the guest and its first neighbours, and for any far-moved or spin-bearing atoms and their neighbours, by moves of ±0.02 Å, with symmetry used for equivalent atoms. In r²SCAN's small supercell that was done for the nearest 19 atoms, out to about the second neighbours, and every method takes the outer ones' part from there. HSE06 and PBEsol take the change from the small supercell to the large one from r²SCAN. Further out, to about 7 Å, the change in the force constants comes from the defect's strain and the pure crystal's third-order constants.", "Each phonon's rate of scattering is the T-matrix's, which holds to all orders for one defect in an endless crystal (after Mingo and others, 2010). It's averaged over the defect's orientations, multiplied by the concentration, and added to the phonon's other rates. A rate that is given for a frequency is a weighted mean over the phonons within about 12% of it, each scaled to it as the fourth power (or within about 20% and as the square, for the pure crystal's). So near a sharp resonance it can be far from the rate at that very frequency. Mass and bonds interfere, so their separate parts don't add up to the whole. A resonance here is a frequency at which one scattering channel's phase shift rises through an odd multiple of π/2, where that channel scatters as strongly as it can. It may be sharp or very broad, and is counted only if the shift goes on by at least 0.1π before it falls back. The shifts are found with the crystal's spectrum smoothed over about 0.2% of its highest frequency, so a resonance that needs a sharper feature of that spectrum, such as a flat band's edge, isn't counted. In 200 tests on coarser grids of frequencies and wavevectors, 96% gave the same result within 3%. In the others the lowest resonance moved by up to 60%, or was found on only one grid.", "The pure crystal was relaxed in each method, at 0 K and with no thermal expansion. HSE06's was relaxed in r²SCAN with the hybrid's change in the forces and stress added, as found in a supercell of 64 atoms.", "Its harmonic force constants come from moving each atom by ±0.02 Å, in r²SCAN in a supercell of 216 atoms. HSE06's and PBEsol's are those, plus the method's own difference from r²SCAN in 64 atoms. Each supercell has one k-point, away from Γ, and a cutoff of 420 eV.", "Its third- and fourth-order constants were fitted to the forces in small, randomly shaken supercells, in r²SCAN and in PBEsol. HSE06 has no fit of its own. It takes r²SCAN's, with the third order multiplied by 1.06, the ratio of the two methods' cubic forces in one shaken supercell.", "The conductivity is the lattice's alone, with three-phonon, four-phonon and natural isotope scattering, and is a mean over directions unless one is named. Relaxation times were summed over a mesh of 29,791 wavevectors, except in the three lowest branches, which our own script summed over 6,000 distinct ones that crowd towards Γ. There the three- and four-phonon rates are interpolated, with the three-phonon ones near Γ calculated on meshes two and four times as fine. For longer waves than were calculated, both are taken to fall as the square of the frequency. What the full solution of the Boltzmann equation adds to the relaxation times' result was taken from a mesh of 9,261 wavevectors, and the tunnelling between branches was added."], "known_error": "This method missed our pass mark against measurements at 300 K. For 11 impurities that give few free carriers, r²SCAN's added thermal resistivity is typically off by a factor of 1.6, either way, where the mark was 1.5. The worst three are off by 2.5 to 3, and the conductivity itself typically by 22%. Of 21 pairs of their samples that differ clearly, 15 are in the right order. A twelfth impurity gave no result. It's much worse for dopants that give free carriers. For five in Si, 3C-SiC and GaN, the measured added resistivity is typically four times r²SCAN's, and can be far more, probably because the carriers' own scattering is left out. So these values aren't those of a crystal with that many free carriers. The change in the force constants is cut off beyond the nearest atoms, in every method alike. Against r²SCAN's own forces for a frozen sound wave, on ten dopants, that put the bonds' part of the scattering off by about 10% in the middle of the acoustic band, and by a typical factor of 1.5 (2.7 at worst) at the lowest frequencies tested, either way. Against published calculations of 12 defects, r²SCAN's added resistivity is within 40% for nine. For three shallow dopants it's about two to four times smaller than theirs, which we haven't explained."}, "results": {"r²SCAN": {"mean_conductivity_at_300_K_without_free_carriers_W_per_m_K": {"pure": 2250, "1e17 per cm³": 2230, "1e18 per cm³": 2070, "1e19 per cm³": 1360, "1e20 per cm³": 524, "1e21 per cm³": 191}, "defects_per_cm3_that_lower_it_by": {"a tenth": 1.3e+18, "half": 1.7e+19}, "with_1e20_defects_per_cm3": {"fall_at_300_K_percent": 77, "added_thermal_resistivity_at_300_K_m_K_per_kW": 1.5, "conductivity_at_300_K_with_part_of_the_scattering_W_per_m_K": {"the change of mass alone": 804, "the change of the bonds alone": 630}, "other_conductivities_W_per_m_K": {"at 200 K": {"pure": 4770, "with_defects": 1040}, "at 400 K": {"pure": 1540, "with_defects": 419}, "at 600 K": {"pure": 964, "with_defects": 356}, "with boundaries that limit free paths to 20 nm, at 300 K": {"pure": 77.9, "with_defects": 58.3}, "with boundaries that limit free paths to 100 nm, at 300 K": {"pure": 314, "with_defects": 142}, "with boundaries that limit free paths to 1000 nm, at 300 K": {"pure": 1220, "with_defects": 262}}, "below_which_half_of_the_heat_is_carried_by_relaxation_times_at_300_K": {"frequency_THz": {"pure": 14}, "free_path_nm": {"pure": 500}}, "mean_scattering_rates_of_phonons_at_300_K_per_ns": {"4 THz": {"by_the_defects": 0.75, "by_their_mass_alone": 0.18, "by_their_bonds_alone": 0.47, "in_the_pure_crystal": 4.3}, "6 THz": {"by_the_defects": 6.3, "by_their_mass_alone": 1.1, "by_their_bonds_alone": 2.7, "in_the_pure_crystal": 8.7}, "8 THz": {"by_the_defects": 82, "by_their_mass_alone": 5.0, "by_their_bonds_alone": 11, "in_the_pure_crystal": 13}, "12 THz": {"by_the_defects": 150, "by_their_mass_alone": 82, "by_their_bonds_alone": 160, "in_the_pure_crystal": 19}, "16 THz": {"by_the_defects": 140, "by_their_mass_alone": 140, "by_their_bonds_alone": 190, "in_the_pure_crystal": 21}, "24 THz": {"by_the_defects": 150, "by_their_mass_alone": 68, "by_their_bonds_alone": 150, "in_the_pure_crystal": 40}}}, "lowest_resonance": {"frequency_THz": 9.4}, "the_guest's_neighbours": [{"to": "2 C", "stretching_constant_eV_per_Å2": 5.6}, {"to": "2 C", "distance_Å": 2.08, "stretching_constant_eV_per_Å2": 9.5}], "C's_neighbours_in_the_pure_crystal": [{"to": "4 C", "distance_Å": 1.54, "stretching_constant_eV_per_Å2": 13.8}], "principal_stiffnesses_against_moving_that_atom_alone_eV_per_Å2": {"Cl": [21.6, 25.8, 26.3], "C in the pure crystal": [46.2, 46.2, 46.2]}}, "HSE06": {"mean_conductivity_at_300_K_without_free_carriers_W_per_m_K": {"pure": 2510, "1e17 per cm³": 2490, "1e18 per cm³": 2300, "1e19 per cm³": 1510, "1e20 per cm³": 590, "1e21 per cm³": 215}, "defects_per_cm3_that_lower_it_by": {"a tenth": 1.2e+18, "half": 1.7e+19}, "with_1e20_defects_per_cm3": {"fall_at_300_K_percent": 77, "added_thermal_resistivity_at_300_K_m_K_per_kW": 1.3, "conductivity_at_300_K_with_part_of_the_scattering_W_per_m_K": {"the change of mass alone": 909, "the change of the bonds alone": 719}, "other_conductivities_W_per_m_K": {"at 200 K": {"pure": 5440, "with_defects": 1180}, "at 400 K": {"pure": 1700, "with_defects": 466}, "at 600 K": {"pure": 1060, "with_defects": 395}, "with boundaries that limit free paths to 20 nm, at 300 K": {"pure": 79.3, "with_defects": 59.9}, "with boundaries that limit free paths to 100 nm, at 300 K": {"pure": 323, "with_defects": 147}, "with boundaries that limit free paths to 1000 nm, at 300 K": {"pure": 1300, "with_defects": 277}}, "below_which_half_of_the_heat_is_carried_by_relaxation_times_at_300_K": {"frequency_THz": {"pure": 14}, "free_path_nm": {"pure": 580}}, "mean_scattering_rates_of_phonons_at_300_K_per_ns": {"4 THz": {"by_the_defects": 0.7, "by_their_mass_alone": 0.17, "by_their_bonds_alone": 0.43, "in_the_pure_crystal": 3.3}, "6 THz": {"by_the_defects": 5.7, "by_their_mass_alone": 1.1, "by_their_bonds_alone": 2.5, "in_the_pure_crystal": 6.9}, "8 THz": {"by_the_defects": 75, "by_their_mass_alone": 4.6, "by_their_bonds_alone": 10, "in_the_pure_crystal": 11}, "12 THz": {"by_the_defects": 170, "by_their_mass_alone": 73, "by_their_bonds_alone": 150, "in_the_pure_crystal": 17}, "16 THz": {"by_the_defects": 140, "by_their_mass_alone": 140, "by_their_bonds_alone": 190, "in_the_pure_crystal": 19}, "24 THz": {"by_the_defects": 150, "by_their_mass_alone": 67, "by_their_bonds_alone": 140, "in_the_pure_crystal": 38}}}, "lowest_resonance": {"frequency_THz": 9.2}, "the_guest's_neighbours": [{"to": "2 C"}, {"to": "2 C", "distance_Å": 2.06, "stretching_constant_eV_per_Å2": 10.3}], "C's_neighbours_in_the_pure_crystal": [{"to": "4 C", "distance_Å": 1.53, "stretching_constant_eV_per_Å2": 15.6}], "principal_stiffnesses_against_moving_that_atom_alone_eV_per_Å2": {"Cl": [21.2, 27.4, 28.9], "C in the pure crystal": [48.9, 48.9, 48.9]}}, "PBEsol": {"mean_conductivity_at_300_K_without_free_carriers_W_per_m_K": {"pure": 2220, "1e17 per cm³": 2200, "1e18 per cm³": 2030, "1e19 per cm³": 1320, "1e20 per cm³": 491, "1e21 per cm³": 173}, "defects_per_cm3_that_lower_it_by": {"a tenth": 1.2e+18, "half": 1.6e+19}, "with_1e20_defects_per_cm3": {"fall_at_300_K_percent": 78, "added_thermal_resistivity_at_300_K_m_K_per_kW": 1.6, "conductivity_at_300_K_with_part_of_the_scattering_W_per_m_K": {"the change of mass alone": 817, "the change of the bonds alone": 591}, "other_conductivities_W_per_m_K": {"at 200 K": {"pure": 4770, "with_defects": 953}, "at 400 K": {"pure": 1510, "with_defects": 402}, "at 600 K": {"pure": 934, "with_defects": 347}, "with boundaries that limit free paths to 20 nm, at 300 K": {"pure": 79.5, "with_defects": 59.4}, "with boundaries that limit free paths to 100 nm, at 300 K": {"pure": 319, "with_defects": 142}, "with boundaries that limit free paths to 1000 nm, at 300 K": {"pure": 1210, "with_defects": 250}}, "below_which_half_of_the_heat_is_carried_by_relaxation_times_at_300_K": {"frequency_THz": {"pure": 14}, "free_path_nm": {"pure": 490}}, "mean_scattering_rates_of_phonons_at_300_K_per_ns": {"4 THz": {"by_the_defects": 1.0, "by_their_mass_alone": 0.19, "by_their_bonds_alone": 0.66, "in_the_pure_crystal": 4.1}, "6 THz": {"by_the_defects": 12, "by_their_mass_alone": 1.2, "by_their_bonds_alone": 4.0, "in_the_pure_crystal": 8.2}, "8 THz": {"by_the_defects": 240, "by_their_mass_alone": 5.5, "by_their_bonds_alone": 19, "in_the_pure_crystal": 13}, "12 THz": {"by_the_defects": 120, "by_their_mass_alone": 94, "by_their_bonds_alone": 250, "in_the_pure_crystal": 19}, "16 THz": {"by_the_defects": 160, "by_their_mass_alone": 120, "by_their_bonds_alone": 170, "in_the_pure_crystal": 22}, "24 THz": {"by_the_defects": 140, "by_their_mass_alone": 67, "by_their_bonds_alone": 150, "in_the_pure_crystal": 42}}}, "lowest_resonance": {"frequency_THz": 7.5}, "the_guest's_neighbours": [{"to": "2 C"}, {"to": "2 C", "distance_Å": 2.05, "stretching_constant_eV_per_Å2": 10.3}], "C's_neighbours_in_the_pure_crystal": [{"to": "4 C", "distance_Å": 1.54, "stretching_constant_eV_per_Å2": 14.2}], "principal_stiffnesses_against_moving_that_atom_alone_eV_per_Å2": {"Cl": [17.3, 23.6, 26.4], "C in the pure crystal": [45.1, 45.1, 45.1]}}}, "structure": {"host": {"cell_in_Å": {"r²SCAN": {"a": 3.561}, "HSE06": {"a": 3.543}, "PBEsol": {"a": 3.555}}, "sites_in_r²SCAN": [["C", "8a", 0.125, 0.125, 0.125]], "origin_choice": 2, "starting_structure": "a measured one from the Crystallography Open Database"}, "the_guest's_place_in_r²SCAN_as_fractions_of_the_cell": [0.126, 0.124, 0.011], "nearby_atoms_in_r²SCAN_in_Å_from_the_guest_with_x_along_a_and_y_in_the_plane_of_a_and_b": [["Cl", 0.0, 0.0, 0.0], ["C", 1.14, 1.15, -0.61], ["C", -1.15, -1.14, -0.61], ["C", 1.04, -1.04, 1.46], ["C", -1.05, 1.05, 1.46], ["C", -0.07, -1.85, -1.41], ["C", 1.85, 0.07, -1.41], ["C", 0.06, 1.86, -1.4], ["C", -1.86, -0.06, -1.4], ["C", 0.87, -0.87, -2.24], ["C", -0.88, 0.88, -2.24], ["C", 1.79, -1.79, 0.42], ["C", -1.8, 1.8, 0.42], ["C", -1.87, -1.87, 0.4], ["C", 1.87, 1.87, 0.4]]}, "notes": {"on all the methods": ["These values are for this defect alone, spread at random, with no clusters or precipitates. The higher concentrations may be far more than the crystal can dissolve.", "A charged defect comes with free carriers or with other defects that balance its charge, and their own scattering is left out, as is any heat that carriers conduct. For a shallow dopant, the free carriers can scatter more than the dopant does.", "Scattering by the defect's spin, or by its hopping between equivalent distortions, is left out.", "Spin–orbit coupling is left out.", "In r²SCAN, the added resistivity at 1e20 per cm³ changes by 1% without the finest mesh of wavevectors, by relaxation times, and by 0.18% if the second neighbours' own force constants come from the strain alone.", "In the small supercell, one k-point leaves a force of up to 0.42 eV/Å in r²SCAN on the structure that was relaxed with several. So the defect feels its periodic images strongly there, and the other methods' differences from r²SCAN are less sure.", "The pure crystal's own force constants and scattering rates were calculated once beforehand, in 65 core-hours, which the runs below leave out.", "VASP prints its BRMIX warning once in a charged cell's first, rough run, since that starts from neutral atoms' density. That one is harmless."], "on PBEsol": ["Force constants that should be equal differ from their mean by up to 1.48 eV/Å², or 3.3% of a host atom's stiffness, so they are rough.", "Left free, it lost some of the symmetry of r²SCAN's structure in the small supercell, but gained only 3 meV by that. The single k-point lacks that symmetry too and is the likely cause, so it was relaxed again with the symmetry held, and that is the structure used."]}, "run_times": ["r²SCAN relaxation in VASP, 2 runs (64 to 216 atoms): 213 to 644 s each on 32 vCPUs (AMD EPYC, Intel Xeon).", "r²SCAN relaxation in VASP (64 atoms): 45 s on 16 vCPUs (AMD EPYC).", "r²SCAN force constants in VASP (64 atoms): 798 s on 16 vCPUs (Intel Xeon).", "the change in the force constants, and the supercell's stability, 4 runs: 2 to 3 s each on 4 vCPUs (AMD EPYC).", "r²SCAN force constants in VASP, 7 runs (216 atoms): 577 to 1,306 s each on 32 vCPUs (AMD EPYC, Intel Xeon).", "the T-matrix, and the Boltzmann equation in phono3py, 3 runs: 268 to 286 s each on 16 vCPUs (AMD EPYC, Intel Xeon).", "the scattering's phase shifts, for any resonances, 3 runs: 88 to 112 s each on 16 vCPUs (AMD EPYC, Intel Xeon).", "HSE06 relaxation in VASP (64 atoms): 273 s on 16 vCPUs (Intel Xeon).", "HSE06 single point, with the orbitals' phases, in VASP (64 atoms): 108 s on 16 vCPUs (Intel Xeon).", "HSE06 force constants in VASP, 2 runs (64 atoms): 733 to 2,301 s each on 16 vCPUs (AMD EPYC).", "PBEsol relaxation in VASP, 2 runs (64 atoms): 52 to 73 s each on 16 vCPUs (AMD EPYC, Intel Xeon).", "PBEsol force constants in VASP (64 atoms): 899 s on 16 vCPUs (AMD EPYC)."]}